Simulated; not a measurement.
{"formula": "CdGeAs0.75P1.25", "space_group": "I-42d", "property": "random alloy", "of": {"alloy": "CdGe(As1-xPx)2", "x": 0.625}, "method": {"name": "r²SCAN+rVV10 on a special quasirandom cell of 96 atoms, at 0 K and without the entropy of mixing; the gap is HSE06's without spin–orbit coupling, self-consistent on one k-point, plus what a dense mesh adds in the end members, and with degenerate band edges averaged", "program": "The DFT code, and icet 4.0 for the arrangement", "known_error": "In our tests on 14 alloys of tetrahedral semiconductors, the gap (with spin–orbit coupling, where that was calculated) was on average 0.2 eV narrower than the measured one (mostly at low temperature); outside the nitrides the bowing was on average 0.1 eV off, and usually too small; and six alloys' interaction parameters lay on average 0.03 eV from those fitted to phase diagrams, usually above."}, "notes": ["The distances are means over each shared site's 4 nearest atoms.", "The formation energy is relative to hcp Cd, diamond Ge, grey As and black P (measured enthalpies usually start from red P or else from white P, which lies higher)."], "structure": {"cell": {"a": 5.82, "c": 10.951}, "sites": [["Cd", "4a", 0, 0, 0], ["Ge", "4b", 0, 0, 0.5], [{"As": 0.375, "P": 0.625}, "8d", 0.2812, 0.25, 0.125]], "relaxed_in": "r²SCAN+rVV10", "starting_structure": "one between the relaxed CdGeAs2 and CdGeP2, both begun in the structure of CdGeAs2, which is a calculated one from the Materials Project"}, "values": {"band_gap_eV": 1.24, "band_gap_with_spin_orbit_eV": 1.22, "gap_type": "direct", "valence_top_at": "Γ", "conduction_bottom_at": "Γ", "bowing_at_this_x_eV": 0.2, "end_members_gaps_in_this_structure_eV": {"CdGeAs2": 0.52, "CdGeP2": 1.75}, "mixing_energy_meV_per_atom": 4.3, "interaction_parameter_eV_per_shared_site": 0.036, "formation_energy_eV_per_atom": -0.143, "density_g_per_cm3": 5.01, "volume_Å3_per_atom": 23.19, "volume_above_vegards_law_percent": -0.1, "mean_nearest_neighbour_distances_Å": {"Cd–As": 2.63, "Cd–P": 2.56, "Ge–As": 2.42, "Ge–P": 2.34}}, "ground_state": {"method": "r²SCAN+rVV10", "program": "dft", "energy_above_hull_meV_per_atom": 4}, "notes_on_the_results": {"notes": ["The gap with spin–orbit coupling is HSE06's, less the 0.02 eV that the coupling takes from r²SCAN+rVV10's gap in this cell.", "The structure is the supercell's average, in CdGeAs2's symmetry, and the atoms lie up to 0.14 Å from its sites. A learned potential took the relaxation's first steps, and DFT finished it."]}, "run_times": {"this_property": ["r²SCAN+rVV10 single point, 5 runs (8 atoms): from 4 s (75 k-points, light settings) to 9 s (256 k-points) on 4 vCPUs (AMD EPYC), summing to 35 s.", "r²SCAN+rVV10 relaxation (8 atoms, 200 k-points, 5 steps): 9 s on 16 vCPUs (AMD EPYC).", "r²SCAN+rVV10 single point with band energies, 3 runs (8 atoms, 147 k-points): from 8 s (bands at 3 k-points) to 13 s (bands at 70 k-points) on 4 vCPUs (AMD EPYC), summing to 30 s.", "The learned potential PET-MAD, first guess at the structure, which DFT may not use (8 atoms): 19 s on 4 vCPUs (AMD EPYC).", "r²SCAN+rVV10 single point, 4 runs (8 atoms): from 10 s (245 k-points) to 14 s (96 k-points) on 4 vCPUs (AMD EPYC), summing to 46 s.", "r²SCAN+rVV10 relaxation (8 atoms, 75 k-points, 5 steps): 11 s on 4 vCPUs (AMD EPYC).", "r²SCAN+rVV10 relaxation (96 atoms, 2×2×2 k-mesh, 4 steps): 1.8 min on 16 vCPUs (AMD EPYC).", "r²SCAN+rVV10 single point with band energies, 4 runs (8 atoms): from 8 s (75 k-points, bands at 8 k-points) to 12 s (75 k-points, bands at 38 k-points) on 4 vCPUs (AMD EPYC), summing to 38 s.", "r²SCAN+rVV10 single point with band energies (96 atoms, 1 k-point, bands at 1 k-point): 25 s on 16 vCPUs (AMD EPYC).", "The learned potential PET-MAD, relaxations of the shaken end members, with the choice of their supercell (96 atoms): 58 s on 4 vCPUs (AMD EPYC).", "HSE06 single point with band energies, 4 runs (8 atoms, bands at 4 k-points): from 15 s (12 k-points) to 30 s (75 k-points) on 16 vCPUs (AMD EPYC), summing to 94 s.", "icet and the learned potential PET-MAD, search for a special quasirandom structure, and its relaxation to start DFT from (96 atoms): 64 s on 4 vCPUs (AMD EPYC).", "r²SCAN+rVV10+SOC single point with band energies, 2 runs (8 atoms, 12 k-points, bands at 4 k-points): 18 to 24 s each on 4 vCPUs (AMD EPYC).", "r²SCAN+rVV10+SOC single point with band energies (96 atoms, 1 k-point, bands at 1 k-point): 1.7 min on 16 vCPUs (AMD EPYC).", "HSE06 single point with unfolded bands (96 atoms, 1 k-point, bands at 1 k-point): 15 min on 32 vCPUs (AMD EPYC).", "Together these used 10 vCPU-hours.", "Its runs, timed or not, include those on its pure end members."]}}